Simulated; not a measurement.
{"formula": "Ba2PtRhO6", "space_group": "C2/m", "property": "relaxed structure and formation energy", "method": {"name": "r²SCAN", "program": "our DFT code", "known_error": "On oxides and halides in our tests, it missed measured formation enthalpies by 0.07 eV per atom and volumes by 1% on average. Its competing phases and elements may have used any of our builds. Put on one zero, their energies agreed within 0.13 meV per atom in nine of ten, but about one magnetic run in fifty ended in another state."}, "notes": ["A learned potential took the relaxation's first steps, and DFT finished it. No distortion of lower symmetry was looked for, except any that an order of spins or orbitals brings, so the crystal may be unstable against one.", "The values with spin–orbit coupling rest on a further run, with no atom moved and the spins started along c. All the others leave it out. In our tests on six compounds, our DFT code and VASP differed by 0.01 eV per atom on average in the coupling's effect on the formation energy.", "The hull is built from a list of measured and predicted phases of these elements, in the same method. Most of those were relaxed by a learned potential and then loosely by DFT, which in a few left the potential's cell as it was.", "In our tests the cohesive energies of 22 transition metals missed by 0.4 eV per atom on average, and a compound carries its elements' errors in proportion.", "The states at the Fermi level are averaged over about 0.1 eV.", "A label such as Ba1 counts that element's sites, in the structure's order.", "The formation energy is relative to bcc Ba, fcc Pt, fcc Rh and O₂ molecules.", "Our list of phases has no other structure of this formula, so none was compared.", "Without a U, r²SCAN can turn an insulating oxide or halide with moments into a metal.", "The magnetic orders were compared without spin–orbit coupling, which is strong on Rh, and can change which is lowest.", "r²SCAN can give a metal moments that are too large, or that the real one lacks, and can choose the wrong order."], "caution": "Some of these results are doubtful; see the notes after them.", "structure": {"cell": {"a": 9.936, "b": 5.686, "c": 10.273, "beta": 106.1}, "sites": [["Ba", "4i", 0.1236, 0, 0.388], ["Ba", "4i", 0.2966, 0, 0.8618], ["Pt", "4i", 0.3953, 0, 0.224], ["Rh", "2a", 0, 0, 0], ["Rh", "2d", 0, 0.5, 0.5], ["O", "4i", 0.1791, 0, 0.1548], ["O", "4i", 0.4073, 0, 0.6524], ["O", "8j", 0.0878, 0.2487, 0.9127], ["O", "8j", 0.1241, 0.2711, 0.6321]], "relaxed_in": "r²SCAN", "before_relaxation": {"source": "a calculated one from the Alexandria database", "space_group": "R-3m", "cell": {"a": 5.852, "c": 29.905}, "sites": [["Ba", "6c", 0, 0, 0.1221], ["Ba", "6c", 0, 0, 0.2865], ["Pt", "6c", 0, 0, 0.4077], ["Rh", "3a", 0, 0, 0], ["Rh", "3b", 0, 0, 0.5], ["O", "18h", 0.1497, 0.8503, 0.4535], ["O", "18h", 0.1545, 0.8455, 0.0434]]}}, "values": {"formation_energy_eV_per_atom": -1.752, "energy_above_hull_meV_per_atom": 49, "cohesive_energy_eV_per_atom": 4.98, "band_gap_eV": 0.0, "states_at_fermi_level_per_eV_per_atom": 0.34, "unenhanced_sommerfeld_coefficient_mJ_per_K2_per_mol_of_atoms": 0.8, "density_g_per_cm3": 7.97, "volume_Å3_per_atom": 13.94, "magnetic_order": "ferromagnetic", "kind_of_order_is_decided_in_this_method": false, "net_moment_μB_per_formula_unit": 1.0, "formation_energy_with_spin_orbit_eV_per_atom": -1.765, "band_gap_with_spin_orbit_eV": 0.0, "states_at_fermi_level_with_spin_orbit_per_eV_per_atom": 0.38, "dimensions_of_bonding": 3, "is_polar": false, "nearest_neighbours_Å": {"Rh–O": 2.0, "Pt–O": 2.02, "Ba–O": 2.6}, "neighbours": {"Ba1": "10 O (9 at 2.60 to 2.94 and 1 at 3.33 Å) [2 more O at 3.51 Å]", "Ba2": "11 O at 2.67 to 3.14 Å [1 more O at 3.52 Å]", "Pt": "6 O (3 at 2.02, 2 at 2.04 and 1 at 2.07 Å) [PtO₆ octahedron, angles 79 to 100°]", "Rh1 and Rh2": "6 O at 2.00 to 2.03 Å [RhO₆ octahedron, angles 79 to 101°]", "O1": "1 Rh at 2.03 Å, 1 Pt at 2.07 Å (Rh–O–Pt 150°) and 3 Ba (1 at 2.60 and 2 at 2.86 Å)", "O2": "1 Pt at 2.02 Å, 1 Rh at 2.02 Å (Pt–O–Rh 85°) and 4 Ba (1 at 2.67, 2 at 2.88 and 1 at 3.33 Å)", "O3": "1 Rh at 2.00 Å, 1 Pt at 2.04 Å (Rh–O–Pt 159°) and 3 Ba (1 at 2.68, 1 at 2.69 and 1 at 3.14 Å)", "O4": "1 Pt at 2.02 Å, 1 Rh at 2.03 Å (Pt–O–Rh 85°) and 4 Ba (1 at 2.86, 1 at 2.88 and 2 at 2.94 Å)"}, "shortest_distances_of_other_pairs_Å": {"Pt–Rh": 2.74, "Ba–Pt": 3.4, "Ba–Rh": 3.42, "Ba–Ba": 3.8}, "lowest_mixture_of_other_formulas": [{"formula": "BaPtO3", "space_group": "P6_3cm", "share_of_atoms": 0.5, "formation_energy_eV_per_atom": -1.738, "structure_is_by_analogy": true}, {"formula": "BaRhO3", "space_group": "Pnma", "share_of_atoms": 0.5, "formation_energy_eV_per_atom": -1.864, "structure_is_from": "our own calculations"}], "energy_above_that_mixture_meV_per_atom": 49}, "notes_on_the_results": {"notes": ["The crystal's relaxation began in space group R-3m with 20 atoms in the primitive cell, and didn't keep that symmetry.", "Through its 10 O, Ba1 shares faces with 6 Ba, 1 Pt and 3 Rh, edges with 1 Ba and 2 Pt, and corners with 6 Ba, 3 Pt and 1 Rh. Through its 11 O, Ba2 shares faces with 4 Ba, 3 Pt and 2 Rh, edges with 3 Ba, 1 Pt and 1 Rh, and corners with 6 Ba and 3 Rh. Through its 6 O, Pt shares faces with 4 Ba and 1 Rh, edges with 3 Ba, and corners with 3 Ba and 3 Rh. Through its 6 O, Rh1 shares faces with 4 Ba, edges with 2 Ba, and corners with 2 Ba and 6 Pt. Through its 6 O, Rh2 shares faces with 6 Ba and 2 Pt, and corners with 6 Ba.", "The magnetic order is undecided, since an order that lay near or below parallel spins in rougher runs has no final run on this structure.", "Its Fermi level lies about 0.5 eV below a gap of about 0.4 eV, with 2 holes between them for every 20 atoms."]}, "run_times": {"relaxation_and_ground_state": ["The learned potential PET-MAD, first guess at the structure, which DFT may not use (20 atoms): 29 s on 4 vCPUs (Intel Xeon).", "Our DFT code, r²SCAN single point, 8 runs (20 atoms): from 17 s (64 k-points, spin-polarised, light settings) to 42 s (108 k-points, spin-polarised, light settings) on 4 vCPUs (Intel Xeon), summing to 3.6 min.", "Our DFT code, r²SCAN single point, 28 runs (spin-polarised): from 7 s (20 atoms, 64 k-points, light settings) to 93 s (40 atoms, 196 k-points) on 16 vCPUs, summing to 13 min.", "Our DFT code, r²SCAN relaxation, 6 runs (spin-polarised): from 38 s (20 atoms, 196 k-points, 7 steps) to 2.5 min (40 atoms, 80 k-points, 13 steps) on 16 vCPUs (Intel Xeon), summing to 7.9 min.", "Our DFT code, r²SCAN single point with band energies, 3 runs (20 atoms, 324 k-points, spin-polarised): from 38 s (bands at 20 k-points) to 61 s (bands at 229 k-points) on 16 vCPUs (Intel Xeon), summing to 2.5 min.", "Our DFT code, r²SCAN single point with density of states (20 atoms, 75 k-points, 600-point k-mesh for the density of states, spin-polarised): 37 s on 16 vCPUs (AMD EPYC).", "Our DFT code, r²SCAN+SOC single point with density of states (20 atoms, 75 k-points, 600-point k-mesh for the density of states): 2.3 min on 16 vCPUs (Intel Xeon).", "Together these used 7.3 vCPU-hours."]}}